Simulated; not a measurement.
{"formula": "CdTe", "space_group": "F-43m", "property": "point defect", "of": {"defect": "Ru on Cd's site"}, "method": {"name": "HSE06 supercell at one k-point, with the atoms relaxed from where r²SCAN+rVV10 left them after a search in PBEsol, and corrected for its size, with r²SCAN+rVV10's changes of energy in a larger supercell of 128 atoms", "program": "VASP 6.6.1, with our DFT code for the band gap and the permittivities, and pydefect 0.10.1 for the correction", "known_error": "Twelve levels of V to Ni in five semiconductors, none an oxide or halide, lay 0.2 eV too near the valence band on average and up to 0.75; those tests had no larger supercell, no relaxation in the hybrid and no 4d or 5d guest. This method failed a later check on impurities of many sorts, though it would have passed without the cases in Ge. It missed 11 of 52 measured levels, and we allowed at most a fifth. With each missed one put at a band edge, it was off by 17% of the gap on average, and a guess of mid-gap by 24%. That leaves out 54 more, which it hadn't settled or hadn't been run for. Of the 33 in hosts other than Ge it missed 2, and was off by 9%, against that guess's 24%."}, "notes": ["Charges from +2 to −4 were calculated, in a supercell of 54 atoms whose images lie 13.8 Å apart. There, at one mean-value k-point, away from Γ, VASP relaxed 28 defect structures with PBEsol, and then, with r²SCAN+rVV10, the best at each charge that the defect held. A relaxation stops, often at its first step in the second functional, once it is predicted to gain under 4 meV more in the first or 8 meV in the second, and that gain is counted. One that runs out of steps may have up to 50 meV left. The size correction (after Kumagai and Oba) uses a static permittivity of 10.5.", "Each charge's spin was chosen at a k-point that splits degenerate levels, and in PBEsol unless another came close there, so a higher one may be the true one. An electron that might trap itself beside it wasn't sought. Only the nearest neighbours are listed, so longer bonds may be left out.", "The remaining notes are on the crystal's structure and ground state.", "Without spin–orbit coupling, a narrow gap in r²SCAN+rVV10 of a compound of Sb, Te, Hg or Tl can be too wide as well as too narrow.", "With spin–orbit coupling a gap in r²SCAN+rVV10 is usually too narrow, so it needn't be nearer the real one than the gap without."], "caution": "Some of these results are doubtful; see the notes after them.", "structure": {"cell": {"a": 6.52}, "sites": [["Cd", "4a", 0, 0, 0], ["Te", "4c", 0.25, 0.25, 0.25]], "relaxed_in": "r²SCAN+rVV10", "starting_structure": "a measured one from the Crystallography Open Database"}, "values": {"host_band_gap_eV": 1.57, "stable_charges": [2, 1, 0, -1], "transition_levels": [{"charges": "+2/+1", "above_valence_band_eV": 0.16, "below_conduction_band_eV": 1.41}, {"charges": "+1/0", "above_valence_band_eV": 0.58, "below_conduction_band_eV": 0.99}, {"charges": "0/-1", "above_valence_band_eV": 1.03, "below_conduction_band_eV": 0.54}], "capture_of_a_carrier": {"charge_before": 1, "captures": "electron", "zero_phonon_line_eV": 0.99, "relaxation_energy_eV": 0.29, "mean_phonon_energy_meV": 15, "huang_rhys_factor": 19.0, "classical_barrier_to_nonradiative_capture_eV": 0.44, "emission_peak_if_radiative_eV": 0.71, "emission_width_at_300_K_eV": 0.29}}, "ground_state": {"method": "r²SCAN+rVV10", "program": "our DFT code", "energy_above_hull_meV_per_atom": 0, "magnetic_order": "none"}, "notes_on_the_results": {"notes": ["VASP then relaxed the perfect cell and seven of the defect's structures in HSE06, on the same lattice but without dispersion forces. The perfect cell's atoms hardly moved. The valence-band top is the perfect cell's highest level, moved by r²SCAN's step from its k-point to the true top, and the gap of 1.6 eV is HSE06's by our DFT code. These values leave out spin–orbit coupling, which narrows the ground state's gap by 0.26 eV.", "With r²SCAN+rVV10, VASP also relaxed the states that are stable or nearly so in a larger supercell, of 128 atoms whose images lie 18.4 Å apart, and corrected them likewise. That changed their energies by −0.08 eV at +2, +0.02 eV at +1, +0.05 eV at 0 and −0.01 eV at −1. HSE06 wasn't run in that cell, and its energies at those charges are given the same changes.", "As the Fermi level rises through the gap, the defect's charge goes from +2 to +1, then 0, then −1. (+2/+1) lies 0.16 eV above the valence-band top and 1.41 eV below the conduction-band bottom. (+1/0) lies 0.58 eV above the valence-band top and 0.99 eV below the conduction-band bottom. (0/−1) lies 1.03 eV above the valence-band top and 0.54 eV below the conduction-band bottom.", "Counting from the valence-band top, the study from r²SCAN+rVV10's energies, in the same gap, has (+2/+1) at 0.25 eV; (+1/0) at 0.70 eV; (0/−1) at 1.10 eV.", "At a charge of 0, with two unpaired electrons and 88% of the atoms' spin on one Ru, it has 4 Te at 2.62 to 2.68 Å, where Cd had 4 Te at 2.82 Å. At a charge of −1, with three unpaired electrons and 93% of the atoms' spin on one Ru, it has 4 Te at 2.70 Å, where Cd had 4 Te at 2.82 Å. At a charge of +1, with one unpaired electron and 85% of the atoms' spin on one Ru, it has 4 Te at 2.58 to 2.61 Å, where Cd had 4 Te at 2.82 Å. At a charge of +2, it has 4 Te at 2.54 Å, where Cd had 4 Te at 2.82 Å.", "In HSE06 some of the charge is in a band at a charge of −3, so that state is left out.", "The defect's own relaxation in HSE06 gained 0.01 eV at +2, 0.01 eV at +1, 0.00 eV at 0, 0.01 eV at −1, 0.01 eV at −2 and 0.01 eV at −4.", "At a charge of +1 the defect can capture an electron from the conduction-band bottom, which frees 0.99 eV. The atoms then move, by 5.1 amu^½ Å in mass-weighted distance, and give 0.29 eV to phonons, so the emission peaks at 0.71 eV. Of that relaxation, 0.06 eV is the correction for the cell's size, mostly for the ions' polarisation beyond it. The motion and its forces are only those within the cell. By the forces that set off that motion, the phonons' mean energy is 15 meV, and so the Huang–Rhys factor is 19. That makes the band 0.16 eV wide at half its height in the cold, and 0.29 eV at 300 K. The two states' parabolas cross 0.44 eV up, which is the classical barrier to capture without light. Any error in HSE06's gap passes into these energies. Stiff modes rule the phonons' mean energy, so the Huang–Rhys factor is a lower bound. This isn't the light of a transition within Ru's own d or f shells, which wasn't calculated. In our one test, HSE06 put the emission of C in GaN 0.6 eV too low.", "Where Ru has a partly filled d or f shell, its levels are less sure, since its starting structures and spins come from semilocal functionals, and a hybrid too can misplace such a shell. That near the valence-band top, and at so high a charge, (+2/+1) may not lie in the gap at all, given the error of the correction for the cell's size.", "The functionals r²SCAN+rVV10, HSE06 and DD-RSH-CAM agree that this defect can turn positive (a donor level) or negative (an acceptor level), and that it is stable at a charge of +2, +1, 0 and −1. A level counts here however deep it is, and needn't dope the crystal. Of the levels that can be compared, (0/−1) differs most: r²SCAN+rVV10, HSE06 and DD-RSH-CAM put it 70%, 66% and 51% of the way up their gaps, and differ by 19% of the gap. These results aren't independent: each hybrid starts from r²SCAN+rVV10's structures and spins and tries no other charge, and r²SCAN+rVV10 takes HSE06's band edges."]}, "run_times": {"this_property": ["Our DFT code, r²SCAN single point, 2 runs (2 atoms): 2 s (5×5×5 k-mesh) and 3 s (8×8×8 k-mesh) on 4 vCPUs (Intel Xeon 6975P-C).", "Our DFT code, r²SCAN single point with band energies, 3 runs (2 atoms): from 3 s (7×7×7 k-mesh, bands at 4 k-points) to 5 s (5×5×5 k-mesh, bands at 2 k-points) on 4 vCPUs, summing to 12 s.", "Our DFT code, HSE06 single point (2 atoms, 6×6×6 k-mesh): 4 s on 16 vCPUs (AMD EPYC).", "Our DFT code, r²SCAN DFPT Γ-point phonons, permittivity and Born charges with their ground state (2 atoms, 7×7×7 k-mesh, 10×10×10 k-mesh for the density and further k-points of its own for the field's response): 36 s on 4 vCPUs (AMD EPYC).", "pydefect, finite-size charge corrections, 40 runs: 2 to 3 s each on 4 vCPUs, summing to 83 s.", "Its runs, timed or not, include those on the perfect crystal, and the semilocal search for the defect's structures."]}}